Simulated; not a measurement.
{"property": "adsorption energy", "adsorbate": "SiH4", "adsorbate_name": "silane", "adsorbate_formula": "H4Si", "surface": "bare Nb(110)", "series": ["Adsorption of the hydrides of Si, P, S and Cl on bare Nb(110), changing the element", "Adsorption of the chlorosilanes on bare Nb(110), changing the number of Cl", "Adsorption of SiH4 on the close-packed faces of bare metals, changing the metal"], "definition": "The energy of the slab with one adsorbate, less those of the relaxed clean slab and the free adsorbate, so that a negative one means binding. It has no zero-point, thermal or spin–orbit term.", "method": "Plane-wave PAW DFT, with a dipole correction and Gaussian smearing of 0.2 eV, extrapolated to none. r²SCAN+rVV10 relaxed the slabs at a cutoff of 570 eV with a Γ-centred 3×3 mesh. rev-vdW-DF2, vdW-DF2 and RPBE each relaxed the lowest structure and its references again, with no search of its own (so a looser form may be lower in it) and with the slab scaled to its own lattice, at 510 eV (570 for vdW-DF2). The free adsorbate is in a box, at Γ with 0.01 eV of smearing. The DFT code's cutoffs are the middle of a smooth edge, and its single points have its search for lower electronic states. The slab's runs have no spin.", "slab": "The slab was cut from the bulk crystal, with 4 atomic layers. The lowest 2 are held at the bulk's places. Its cell has 64 Nb, and one adsorbate on one side, which is 0.81 per nm².", "search": "The learned potential PET-MAD with D3 and another learned potential proposed poses from 208 starts and 48 further moves. DFT took a few steps in 9 trials, and went on to relax 4. The search was for the whole molecule, and didn't look for its reactions, whose products may lie much lower. Starts were put in contact, so a barrier may lie between the gas and a structure here.", "known_errors": "Against 21 measured energies of atoms, CH₃, CO and NO on late transition metals, most at a higher coverage than ours, r²SCAN+rVV10 failed our check. It missed them by 0.55 eV on average (23% of their mean), always binding too strongly, and changes between like cases by 0.14 eV (38%). The other methods' errors in the energies were 20% in rev-vdW-DF2, 8% in vdW-DF2 and 8% in RPBE. For CO and NO alone r²SCAN+rVV10's error was 51%, and it put CO on another site on 4 of 5 metals where it is measured on top. None of those adsorbates had Si. Against the RPA on its own structures, on Cu, Ru, Mo and TiN, r²SCAN+rVV10 bound molecules more strongly by 0.42 eV on average (44%, in 38 cases), and atoms and radicals by 0.45 eV (12%, in 17). rev-vdW-DF2 did so by 21% and 13%. In 70 random cases, two searches that were at least as thorough as this one differed by over 0.05 eV in five (by up to 1.2 eV, or about 50%), and in a sixth only one of them found a minimum with the molecule whole. So a lower structure is missed in a few per cent or more. In 25 cases, 1.3 to 2 times the area moved the energy by 0.02 eV on average (1%), and 0.19 at most. On ten metallic faces two more held layers moved CO's and O's energies by 0.06 eV on average (2%), and by 0.13 at most.", "outcome": "No start stayed whole when DFT relaxed it, even one that began with no bond to the surface, so there is no value for the whole adsorbate. The rest is for the lowest product of those starts or of the same at other sites, which needn't be the lowest that there is.", "energy_of_that_product_eV": {"r²SCAN+rVV10": -4.1, "rev-vdW-DF2": -3.54, "vdW-DF2": -2.51, "RPBE": -3.02}, "agreement": "The 4 functionals agree on the sign. They span 1.59 eV, or 39% of r²SCAN+rVV10's value.", "in_r²SCAN+rVV10": {"geometry": {"about": "A bond here is a distance within 0.4 Å of the sum of two covalent radii, or 0.3 Å with H.", "binding": "It is split into SiH (bonded to the surface's Nb) and 3 × H (bonded to the surface's Nb). Within the adsorbate 3 Si–H bonds opened.", "bonds_to_the_surface": {"adsorbate Si (which had bonds to 4 H) to surface Nb": {"ang": [2.45, 2.56, 2.88, 2.9], "bond_index_ICOBI": [0.83, 0.63, 0.37, 0.36]}, "adsorbate H (which had bonds to 1 Si) to surface Nb": {"ang": [2.0, 2.0, 2.0, 2.02, 2.02, 2.02, 2.04, 2.04, 2.05], "bond_index_ICOBI": [0.27, 0.27, 0.27, 0.26, 0.23, 0.23, 0.23, 0.24, 0.23]}}, "height_of_its_lowest_Si_over_the_outermost_Nb_ang": 1.77, "its_most_changed_bonds_free_and_adsorbed_ang": {"Si–H": [[1.481, 1.496]]}, "largest_move_in_the_slab_but_for_H_ang": {"Nb": 0.23}, "shortest_distance_to_its_periodic_images_ang": 7.02}, "rVV10's_term_within_the_whole_eV": -0.27, "bader_charges_e": {"net_on_the_adsorbate's_atoms": -2.34, "at_its_closest_bonds_before_and_after": {"adsorbate H (which had bonds to 1 Si)": [-0.69, -0.59], "adsorbate Si (which had bonds to 4 H)": [2.77, 0.06], "surface Nb": [-0.11, 0.34]}}, "dipole_of_the_free_adsorbate_debye": 0.0, "work_function_clean_and_covered_eV": [4.67, 4.67], "d_band_centre_of_the_clean_site_from_the_fermi_level_eV": {"Nb": 0.98}, "other_relaxed_structures": [{"binding": "It is split into SiH (bonded to the surface's Nb) and 3 × H (bonded to the surface's Nb). Within the adsorbate 3 Si–H bonds opened.", "energy_from_the_same_zero_eV": -3.85}], "structure": {"about": "In Å, from the slab's nearest atom, with z along the outward normal.", "cell_ang": [[11.411, 0.0, 0.0], [-3.804, 10.758, 0.0], [0.0, 0.0, 24.0]], "adsorbate": ["Si 0.96 1.37 1.80", "H 1.05 1.53 3.28", "H 0.63 3.98 1.08", "H -1.46 -0.83 1.08", "H 3.50 1.95 1.09"], "nearest_atoms_of_the_slab": ["Nb 0.00 0.00 0.00", "Nb 1.04 5.61 0.00", "Nb 4.91 2.88 0.01", "Nb -1.81 -2.51 0.02", "Nb 2.04 2.93 0.08", "Nb 3.00 0.22 0.12", "Nb -0.83 2.92 0.12", "Nb -2.83 0.25 0.00", "Nb 5.89 0.19 0.01", "Nb -1.84 5.65 0.00", "Nb 1.14 -2.56 0.00", "Nb 0.09 4.24 -2.22", "Nb 3.93 1.53 -2.23", "Nb -0.85 -1.16 -2.27", "Nb -4.63 -2.53 -0.01", "Nb 3.93 5.59 0.00"]}}, "as_the_other_functionals_relaxed_it": {"rev-vdW-DF2": {"lattice_longer_by_percent": 0.0, "bond_from_its_Si_to_Nb_ang": 2.46}, "vdW-DF2": {"lattice_longer_by_percent": 2.6, "bond_from_its_Si_to_Nb_ang": 2.5}, "RPBE": {"lattice_longer_by_percent": 1.1, "bond_from_its_Si_to_Nb_ang": 2.48}}, "orbital_levels_from_the_vacuum_eV": {"about": "An empty level within 1.2 eV of the vacuum is left out.", "r²SCAN+rVV10": {"free_adsorbate": {"highest_filled": -8.83}}}, "runs_below": "They are those on the slab with its adsorbate, and any that ran out of memory. The references' had like inputs, and are left out with their warnings. The first steps were stopped after six on purpose, which the DFT code can call a failure.", "run_times": ["relaxations with a learned potential, and not DFT (69 atoms): 18 s on one shared H100.", "search for poses with the learned potential PET-MAD-S 1.6.0 and D3 (69 atoms): 617 s on 16 vCPUs (AMD EPYC).", "r²SCAN+rVV10 first steps from several poses in the DFT code, 3 runs (69 atoms): 308 to 1,319 s each on 8 vCPUs (AMD EPYC).", "r²SCAN+rVV10 relaxation, 4 runs (69 atoms): 463 to 1,357 s each on 8 vCPUs (AMD EPYC).", "run in the DFT code that needed more memory: 470 s on 8 vCPUs (AMD EPYC).", "r²SCAN+rVV10 single point (69 atoms): 384 s on 16 vCPUs (AMD EPYC).", "r²SCAN+rVV10 single point (69 atoms): 478 s on 8 vCPUs (AMD EPYC).", "rev-vdW-DF2 relaxation (69 atoms): 416 s on 8 vCPUs (Intel Xeon).", "rev-vdW-DF2 single point (69 atoms): 120 s on 8 vCPUs (AMD EPYC).", "vdW-DF2 relaxation (69 atoms): 191 s on 8 vCPUs (AMD EPYC).", "vdW-DF2 single point (69 atoms): 130 s on 8 vCPUs (AMD EPYC).", "RPBE relaxation (69 atoms): 437 s on 8 vCPUs (Intel Xeon).", "RPBE single point (69 atoms): 100 s on 8 vCPUs (AMD EPYC)."]}